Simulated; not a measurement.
{"formula": "ScTiW2C3", "space_group": "Cm", "property": "relaxed structure and formation energy", "method": {"name": "r²SCAN", "program": "our DFT code", "known_error": "On alloys and other crystals with few anions or none in our tests, it missed measured formation enthalpies by 0.05 eV per atom and volumes by 1.5% on average. Its competing phases and elements may have used any of our builds. Put on one zero, their energies agreed within 0.13 meV per atom in nine of ten, but about one magnetic run in fifty ended in another state."}, "notes": ["A learned potential took the relaxation's first steps, and DFT finished it. No distortion of lower symmetry was looked for, except any that an order of spins or orbitals brings, so the crystal may be unstable against one.", "The values with spin–orbit coupling rest on a further run, with no atom moved. All the others leave it out. In our tests on six compounds, our DFT code and VASP differed by 0.01 eV per atom on average in the coupling's effect on the formation energy.", "The hull is built from a list of measured and predicted phases of these elements, in the same method. Most of those were relaxed by a learned potential and then loosely by DFT, which in a few left the potential's cell as it was.", "In our tests the cohesive energies of 22 transition metals missed by 0.4 eV per atom on average, and a compound carries its elements' errors in proportion.", "The states at the Fermi level are averaged over about 0.1 eV.", "A label such as W1 counts that element's sites, in the structure's order.", "Our list of phases has no other structure of this formula, so none was compared."], "values": {"formation_energy_eV_per_atom": -0.518, "energy_above_hull_meV_per_atom": 53, "cohesive_energy_eV_per_atom": 7.3, "band_gap_eV": 0.0, "states_at_fermi_level_per_eV_per_atom": 0.38, "unenhanced_sommerfeld_coefficient_mJ_per_K2_per_mol_of_atoms": 0.89, "density_g_per_cm3": 9.81, "volume_Å3_per_atom": 12.01, "magnetic_order": "none", "formation_energy_with_spin_orbit_eV_per_atom": -0.507, "band_gap_with_spin_orbit_eV": 0.0, "states_at_fermi_level_with_spin_orbit_per_eV_per_atom": 0.38, "dimensions_of_bonding": 3, "is_polar": true, "nearest_neighbours_Å": {"W–C": 2.05, "Ti–C": 2.12, "Sc–C": 2.24}, "neighbours": {"Sc": "5 C (1 at 2.24, 2 at 2.28 and 2 at 2.29 Å), 7 W (3 at 3.03, 2 at 3.05 and 2 at 3.15 Å), 2 Sc at 3.12 Å and 3 Ti (2 at 3.15 and 1 at 3.24 Å)", "Ti": "5 C (1 at 2.12, 2 at 2.19 and 2 at 2.21 Å), 7 W at 2.97 to 3.18 Å, 2 Ti at 3.12 Å and 3 Sc (2 at 3.15 and 1 at 3.24 Å)", "W1": "4 C (1 at 2.05, 2 at 2.11 and 1 at 2.17 Å), 4 W (2 at 2.94 and 2 at 3.12 Å), 3 Ti (1 at 2.97 and 2 at 3.14 Å) and 4 Sc (2 at 3.03 and 2 at 3.15 Å)", "W2": "4 C (3 at 2.08 and 1 at 2.15 Å), 4 W (2 at 2.94 and 2 at 3.12 Å), 4 Ti (2 at 2.99 and 2 at 3.18 Å) and 3 Sc (1 at 3.03 and 2 at 3.05 Å)", "C1": "3 W (2 at 2.08 and 1 at 2.17 Å), 1 Ti at 2.12 Å and 2 Sc at 2.28 Å", "C2": "2 W at 2.05 and 2.08 Å, 2 Ti at 2.21 Å and 2 Sc at 2.29 Å", "C3": "3 W (2 at 2.11 and 1 at 2.15 Å), 2 Ti at 2.19 Å and 1 Sc at 2.24 Å"}, "lowest_mixture_of_other_formulas": [{"formula": "Sc2W2C3", "space_group": "C2/m", "share_of_atoms": 0.5, "formation_energy_eV_per_atom": -0.507, "structure_is_from": "OQMD"}, {"formula": "Ti2WC3", "space_group": "P6_3/mmc", "share_of_atoms": 0.429, "formation_energy_eV_per_atom": -0.743, "structure_is_from": "our own calculations"}, {"formula": "W", "share_of_atoms": 0.071}], "energy_above_that_mixture_meV_per_atom": 53}, "structure": {"cell": {"a": 10.463, "b": 3.115, "c": 5.317, "beta": 104.1}, "sites": [["Sc", "2a", 0, 0, 0], ["Ti", "2a", 0.2427, 0, 0.7212], ["W", "2a", 0.4788, 0, 0.5033], ["W", "2a", 0.7543, 0, 0.2061], ["C", "2a", 0.3629, 0, 0.1044], ["C", "2a", 0.621, 0, 0.8442], ["C", "2a", 0.8641, 0, 0.6036]], "relaxed_in": "r²SCAN", "before_relaxation": {"source": "a calculated one from the Open Quantum Materials Database", "space_group": "Cm", "cell": {"a": 10.472, "b": 3.126, "c": 5.328, "beta": 103.73}, "sites": [["Sc", "2a", 0, 0, 0], ["Ti", "2a", 0.243, 0, 0.7227], ["W", "2a", 0.4798, 0, 0.5043], ["W", "2a", 0.7541, 0, 0.2083], ["C", "2a", 0.3639, 0, 0.1063], ["C", "2a", 0.6213, 0, 0.8463], ["C", "2a", 0.8646, 0, 0.605]]}}, "notes_on_the_results": {"notes": ["Through its 5 C, Sc shares edges with 2 Sc, 3 Ti and 3 W, and corners with 2 Ti and 7 W. Through its 5 C, Ti shares edges with 3 Sc, 2 Ti and 3 W, and corners with 2 Sc and 7 W. Through its 4 C, W1 shares edges with 2 Sc, 1 Ti and 2 W, and corners with 2 Sc, 5 Ti and 3 W (W–C–W 95 to 176°). Through its 4 C, W2 shares edges with 1 Sc, 2 Ti and 2 W, and corners with 5 Sc, 2 Ti and 3 W (W–C–W 97 to 176°).", "The formation energy is relative to hcp Sc (ferromagnetic in r²SCAN, unlike the real metal; the moments lower that metal by about 40 meV per Sc atom), ω-Ti (lower in r²SCAN than its usual form), bcc W and graphite.", "No lower state came from starting with parallel or opposed spins."]}, "run_times": {"relaxation_and_ground_state": ["The learned potential PET-MAD, first guess at the structure, which DFT may not use (7 atoms): 16 s on 4 vCPUs (AMD EPYC).", "Our DFT code, r²SCAN single point, 9 runs (7 atoms): from 11 s (432 k-points, light settings) to 34 s (1,024 k-points) on 4 vCPUs (AMD EPYC), summing to 2.7 min.", "Our DFT code, r²SCAN single point, 4 runs (14 atoms, spin-polarised, light settings): from 15 s to 19 s (both of those: 216 k-points) on 16 vCPUs (AMD EPYC), summing to 67 s.", "Our DFT code, r²SCAN relaxation, 2 runs (7 atoms): 9 s (432 k-points, 6 steps) and 16 s (1,024 k-points, 4 steps) on 16 vCPUs (AMD EPYC).", "Our DFT code, r²SCAN single point with band energies (7 atoms, 540 k-points, bands at 809 k-points): 15 s on 16 vCPUs (AMD EPYC).", "Our DFT code, r²SCAN single point with density of states (7 atoms, 225 k-points, 1,800-point k-mesh for the density of states): 12 s on 16 vCPUs (AMD EPYC).", "Our DFT code, r²SCAN+SOC single point with density of states (7 atoms, 225 k-points, 1,800-point k-mesh for the density of states): 32 s on 16 vCPUs (AMD EPYC).", "Together these used 52 vCPU-minutes."]}}